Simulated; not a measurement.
{"formula": "Ag2Al2SeS3", "space_group": "C2", "property": "Raman spectrum", "method": {"name": "harmonic modes at Γ, from force constants, Born charges and Raman tensors by perturbation theory in r²SCAN, with Placzek's formula for a powder's areas at 532 nm and 300 K, off resonance", "program": "The DFT code, with our own scripts for the modes, their symmetries and their areas", "known_error": "In our tests on 40 insulators, half of 110 measured Raman lines were met within 1.4%, and nine in ten within 7%; the line of largest area was the one that is measured strongest in 8 of 10 crystals (whose spectra we took from memory), and no efficiency was set against a measured one."}, "notes": ["Strongest means of largest area. Widths aren't calculated, and a narrow line may stand taller.", "Only a few kinds of bond are examined in naming a mode's motion, so it may also stretch others.", "The remaining notes are on the crystal's structure and ground state.", "r²SCAN puts Cu's and Ag's filled d levels too high, so such a compound's gap is typically 0.6 to 1.1 eV too narrow, and can close."], "caution": "Some of these results are doubtful; see the notes after them.", "structure": {"cell": {"a": 11.923, "b": 5.751, "c": 5.847, "beta": 118.53}, "sites": [["Ag", "4c", 0.1339, 0, 0.871], ["Al", "4c", 0.127, 0.5177, 0.3822], ["Se", "2a", 0, 0.2957, 0], ["S", "2b", 0, 0.7198, 0.5], ["S", "4c", 0.2508, 0.267, 0.7026]], "relaxed_in": "r²SCAN", "starting_structure": "a calculated one from the Open Quantum Materials Database"}, "values": {"lines_allowed_by_symmetry": 21, "strongest_line_cm-1": 272, "strongest_line_percent_of_area": 41, "strongest_line_efficiency_1e-9_per_cm_per_sr": 510, "total_efficiency_1e-9_per_cm_per_sr": 1200, "lines": [{"frequency_cm-1": 30, "symmetry": "B", "area_percent_of_strongest": null, "kinetic_energy_and_motion": "Ag 79%"}, {"frequency_cm-1": 39, "symmetry": "A", "area_percent_of_strongest": null, "kinetic_energy_and_motion": "Ag 80%"}, {"frequency_cm-1": 55, "symmetry": "A", "area_percent_of_strongest": 4, "kinetic_energy_and_motion": "Ag 94%"}, {"frequency_cm-1": 71, "symmetry": "B", "area_percent_of_strongest": 37, "kinetic_energy_and_motion": "Ag 46%, Al 21%, Se 17%"}, {"frequency_cm-1": 107, "symmetry": "B", "area_percent_of_strongest": 10, "kinetic_energy_and_motion": "Ag 44%, Al 20%, Se 20%"}, {"frequency_cm-1": 107, "symmetry": "A", "area_percent_of_strongest": 13, "kinetic_energy_and_motion": "Ag 52%, S 20%, Al 17%"}, {"frequency_cm-1": 156, "symmetry": "B", "area_percent_of_strongest": 7, "kinetic_energy_and_motion": "Se 71%, Ag 16%"}, {"frequency_cm-1": 175, "symmetry": "A", "area_percent_of_strongest": 9, "kinetic_energy_and_motion": "Se 47%, Al 26%, S 20%"}, {"frequency_cm-1": 202, "symmetry": "B", "area_percent_of_strongest": 12, "kinetic_energy_and_motion": "S 51%, Al 26%"}, {"frequency_cm-1": 212, "symmetry": "A", "area_percent_of_strongest": 13, "kinetic_energy_and_motion": "S 85%"}, {"frequency_cm-1": 222, "symmetry": "B", "area_percent_of_strongest": 14, "kinetic_energy_and_motion": "S 83%"}, {"frequency_cm-1": 232, "symmetry": "B", "area_percent_of_strongest": 7, "kinetic_energy_and_motion": "S 96%"}, {"frequency_cm-1": 232, "symmetry": "A", "area_percent_of_strongest": 11, "kinetic_energy_and_motion": "S 63%, Al 26%"}, {"frequency_cm-1": 272, "symmetry": "A", "area_percent_of_strongest": 100, "kinetic_energy_and_motion": "S 82%"}, {"frequency_cm-1": 309, "symmetry": "B", "area_percent_of_strongest": "<1", "kinetic_energy_and_motion": "Al 38%, S 31%, Se 31%; stretches Al–Se"}, {"frequency_cm-1": 382, "symmetry": "A", "area_percent_of_strongest": "<1", "kinetic_energy_and_motion": "Al 79%, S 16%; stretches Al–Se"}, {"frequency_cm-1": 401, "symmetry": "B", "area_percent_of_strongest": "<1", "kinetic_energy_and_motion": "S 64%, Al 34%; stretches Al–S"}, {"frequency_cm-1": 417, "symmetry": "A", "area_percent_of_strongest": "<1", "kinetic_energy_and_motion": "Al 72%, S 27%; stretches Al–S"}, {"frequency_cm-1": 422, "symmetry": "B", "area_percent_of_strongest": "<1", "kinetic_energy_and_motion": "Al 70%, S 30%; stretches Al–S"}, {"frequency_cm-1": 435, "symmetry": "A", "area_percent_of_strongest": "<1", "kinetic_energy_and_motion": "S 51%, Al 49%; stretches Al–S"}, {"frequency_cm-1": 438, "symmetry": "B", "area_percent_of_strongest": "<1", "kinetic_energy_and_motion": "S 53%, Al 47%; stretches Al–S"}], "optical_modes_by_where_symmetry_allows_them": {"Raman and infrared": "10A + 11B"}, "mean_electronic_permittivity": 5.47}, "ground_state": {"method": "r²SCAN", "program": "dft", "energy_above_hull_meV_per_atom": 3, "magnetic_order": "none"}, "notes_on_the_results": {"notes": ["Its lines under 50 cm⁻¹ aren't counted among the strongest, in the shares or in the efficiencies. They lie close to the laser's own line, and their areas go nearly as the inverse square of an unsure frequency. As calculated, and in percent of the strongest line above 50 cm⁻¹, those areas are under 1 at 30 and 8 at 39 cm⁻¹.", "In the vibration at 272 cm⁻¹, with the largest move of an atom taken as 0.1 Å, the first-order changes of length include +0.03 Å for Al–S (2.26 Å long), +0.05 Å for Al–Se (2.38 Å long) and −0.07 to −0.03 Å for Ag–S (2.56 to 2.57 Å long).", "For the three strongest lines above 50 cm⁻¹, the sites with at least 15% of the kinetic energy are: S2 (73%) in the A line at 272 cm⁻¹; Ag (46%), Al (21%) and Se (17%) in the B line at 71 cm⁻¹; S1 (42%) and S2 (41%) in the B line at 222 cm⁻¹. An element's sites are numbered in the structure's order.", "With a least direct gap of only 2.32 eV in r²SCAN, the Raman strengths are rough, and in our test a gap of 1.2 eV gave ZnO the wrong strongest line. They grow fast as a gap narrows, so any error in the gap shows in them, and a laser of 2.33 eV that is near the real gap, or above it, gives other strengths, by resonance.", "Polar modes are given at their transverse frequencies, with only the Raman area that is scattered within about 15 cm⁻¹ of those. Their longitudinal and oblique waves scatter at other frequencies, up to 486 cm⁻¹, and are left out of the lines, the total and the shares.", "A separate calculation of its harmonic spectrum, by frozen waves, found no imaginary mode at its own wavevectors."]}, "run_times": {"this_property": ["r²SCAN DFPT Γ-point phonons, permittivity and Born charges with their ground state (8 atoms, 96 k-points, further k-points of its own for the field's response): 37 s on 16 vCPUs (AMD EPYC).", "r²SCAN DFPT Raman tensors and χ⁽²⁾ with their ground state (8 atoms, 4×4×4 k-mesh, 7×7×7 k-mesh for the density and further k-points of its own for the field's response): 2.2 min on 16 vCPUs (AMD EPYC).", "Together these used 45 vCPU-minutes."]}}